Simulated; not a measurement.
{"series": "A free film of antipolar orthorhombic (Pbca) HfO2 with (100) faces, 6 layers of cations thick, at its crystal's own lattice, with n × (H2O taken up) on each face of the cell", "what_changes": "the number n", "about": "These values are gathered from the members' own records, and the series may have further members that aren't given here. A pair of members is compared in the methods that have both. The methods disagree on it if two put it in opposite orders, each by more than any stated margin, and it's otherwise too close to tell if one is within that margin. Signs are counted likewise. A percentage is null where the mean size is within the margin. Agreement between methods doesn't show that they're right.", "quantities": [{"quantity": "the mean surface energy of its two faces, against free H2O at 0 K, in J/m²", "methods_and_checks": ["Single points, in VASP unless another code is named, on r²SCAN+rVV10 structures that the learned potential PET-MAD searched, at 0 K with static nuclei. One-shot HSE06 is HSE06's energy and levels on r²SCAN+rVV10's orbitals, without self-consistency. r²SCAN+rVV10's adsorption energies of water, with no vibrations, against 10 heats measured on oxides' powders: 39% off on average (our mark is 25%), and 10 are too large in size; the changes between them are 59% off (mark 50%), and 26 of 33 go the right way. This missed our marks. r²SCAN+rVV10's adsorption energies of water and ammonia, with no vibrations, against 6 from thermal desorption off single faces of TiO2 and MgO: 24% off on average (our mark is 25%), and 5 are too large in size; the changes between them are 40% off (mark 50%), and 6 of 6 go the right way. This met our marks. r²SCAN+rVV10's surface energies with water, against 7 measured on powders: 62% off on average (our mark is 25%), and 0 are too large in size; the changes between them are 92% off (mark 50%), and 13 of 17 go the right way. This missed our marks. A search with twice the effort, from another seed, found a lower form, by over 0.02 J/m², in 3 of 34 films with an ending or moved ions that keep their phase. The largest gain was 0.09 J/m², or 8% of their mean surface energy. The records give the forms so found, but a film with no such start may have missed as much."], "members": [{"member": "n = 1", "note": "The bare film that its change counts from is only metastable, 0.37 J/m² over one that has left the phase, in r²SCAN+rVV10.", "r²SCAN+rVV10": 1.072, "r²SCAN": 0.9, "PBEsol": 0.782, "LDA": 0.758, "one-shot HSE06": 0.846, "HSE06": 0.839}, {"member": "n = 2", "note": "The bare film that its change counts from is only metastable, 0.37 J/m² over one that has left the phase, in r²SCAN+rVV10.", "r²SCAN+rVV10": -0.087, "r²SCAN": -0.139, "PBEsol": -0.155, "LDA": -0.451, "one-shot HSE06": -0.03, "HSE06": -0.036}, {"member": "n = 3", "note": "The bare film that its change counts from is only metastable, 0.37 J/m² over one that has left the phase, in r²SCAN+rVV10. Some of its molecules are on no cation, and its levels depend on how those are turned, so they aren't compared.", "r²SCAN+rVV10": -0.498, "r²SCAN": -0.477, "PBEsol": -0.546, "LDA": -1.03, "one-shot HSE06": -0.282, "HSE06": -0.292}, {"member": "n = 4", "note": "The bare film that its change counts from is only metastable, 0.37 J/m² over one that has left the phase, in r²SCAN+rVV10. Some of its molecules are on no cation, and its levels depend on how those are turned, so they aren't compared.", "r²SCAN+rVV10": -1.001, "r²SCAN": -0.905, "PBEsol": -1.063, "LDA": -1.813, "one-shot HSE06": -0.628, "HSE06": -0.643}], "agreement": {"margin": 0.02, "all methods": {"on_each_member's_sign": {"agree": 4, "disagree": 0}, "on_each_pair's_order": {"agree": 6, "disagree": 0}}, "r²SCAN against r²SCAN+rVV10": {"on_each_member's_sign": {"agree": 4, "disagree": 0}, "on_each_pair's_order": {"agree": 6, "disagree": 0}, "mean_difference": -0.0268, "mean_absolute_difference_as_percent_of_the_mean_size": 12.8, "mean_absolute_difference_in_changes_between_members_as_percent_of_their_mean_size": 13.2}, "PBEsol against r²SCAN+rVV10": {"on_each_member's_sign": {"agree": 4, "disagree": 0}, "on_each_pair's_order": {"agree": 6, "disagree": 0}, "mean_difference": -0.117, "mean_absolute_difference_as_percent_of_the_mean_size": 17.6, "mean_absolute_difference_in_changes_between_members_as_percent_of_their_mean_size": 11.0}, "LDA against r²SCAN+rVV10": {"on_each_member's_sign": {"agree": 4, "disagree": 0}, "on_each_pair's_order": {"agree": 6, "disagree": 0}, "mean_difference": -0.506, "mean_absolute_difference_as_percent_of_the_mean_size": 76.1, "mean_absolute_difference_in_changes_between_members_as_percent_of_their_mean_size": 25.1}, "one-shot HSE06 against r²SCAN+rVV10": {"on_each_member's_sign": {"agree": 4, "disagree": 0}, "on_each_pair's_order": {"agree": 6, "disagree": 0}, "mean_difference": 0.105, "mean_absolute_difference_as_percent_of_the_mean_size": 32.8, "mean_absolute_difference_in_changes_between_members_as_percent_of_their_mean_size": 29.5}, "HSE06 against r²SCAN+rVV10": {"on_each_member's_sign": {"agree": 4, "disagree": 0}, "on_each_pair's_order": {"agree": 6, "disagree": 0}, "mean_difference": 0.0955, "mean_absolute_difference_as_percent_of_the_mean_size": 31.9, "mean_absolute_difference_in_changes_between_members_as_percent_of_their_mean_size": 29.1}}}, {"quantity": "the film's energy over the compound's usual crystal, against free H2O at 0 K, in meV per cation", "methods_and_checks": ["Single points, in VASP unless another code is named, on r²SCAN+rVV10 structures that the learned potential PET-MAD searched, at 0 K with static nuclei. One-shot HSE06 is HSE06's energy and levels on r²SCAN+rVV10's orbitals, without self-consistency. r²SCAN+rVV10's adsorption energies of water, with no vibrations, against 10 heats measured on oxides' powders: 39% off on average (our mark is 25%), and 10 are too large in size; the changes between them are 59% off (mark 50%), and 26 of 33 go the right way. This missed our marks. r²SCAN+rVV10's adsorption energies of water and ammonia, with no vibrations, against 6 from thermal desorption off single faces of TiO2 and MgO: 24% off on average (our mark is 25%), and 5 are too large in size; the changes between them are 40% off (mark 50%), and 6 of 6 go the right way. This met our marks. r²SCAN+rVV10's surface energies with water, against 7 measured on powders: 62% off on average (our mark is 25%), and 0 are too large in size; the changes between them are 92% off (mark 50%), and 13 of 17 go the right way. This missed our marks. A search with twice the effort, from another seed, found a lower form, by over 0.02 J/m², in 3 of 34 films with an ending or moved ions that keep their phase. The largest gain was 0.09 J/m², or 8% of their mean surface energy. The records give the forms so found, but a film with no such start may have missed as much."], "members": [{"member": "n = 1", "note": "The bare film that its change counts from is only metastable, 0.37 J/m² over one that has left the phase, in r²SCAN+rVV10.", "r²SCAN+rVV10": 317.1, "r²SCAN": 290.4, "PBEsol": 256.2, "LDA": 236.2, "one-shot HSE06": 288.5, "HSE06": 287.2}, {"member": "n = 2", "note": "The bare film that its change counts from is only metastable, 0.37 J/m² over one that has left the phase, in r²SCAN+rVV10.", "r²SCAN+rVV10": 0.3, "r²SCAN": 6.0, "PBEsol": 0.0, "LDA": -94.5, "one-shot HSE06": 48.6, "HSE06": 47.9}, {"member": "n = 3", "note": "The bare film that its change counts from is only metastable, 0.37 J/m² over one that has left the phase, in r²SCAN+rVV10. Some of its molecules are on no cation, and its levels depend on how those are turned, so they aren't compared.", "r²SCAN+rVV10": -112.3, "r²SCAN": -86.4, "PBEsol": -107.1, "LDA": -252.7, "one-shot HSE06": -20.3, "HSE06": -22.1}, {"member": "n = 4", "note": "The bare film that its change counts from is only metastable, 0.37 J/m² over one that has left the phase, in r²SCAN+rVV10. Some of its molecules are on no cation, and its levels depend on how those are turned, so they aren't compared.", "r²SCAN+rVV10": -249.8, "r²SCAN": -203.4, "PBEsol": -248.5, "LDA": -466.9, "one-shot HSE06": -114.9, "HSE06": -118.1}], "agreement": {"margin": 3.0, "all methods": {"on_each_member's_sign": {"agree": 3, "disagree": 1}, "on_each_pair's_order": {"agree": 6, "disagree": 0}}, "r²SCAN against r²SCAN+rVV10": {"on_each_member's_sign": {"agree": 3, "disagree": 0, "too_close_to_tell": 1}, "on_each_pair's_order": {"agree": 6, "disagree": 0}, "mean_difference": 12.8, "mean_absolute_difference_as_percent_of_the_mean_size": 15.4, "mean_absolute_difference_in_changes_between_members_as_percent_of_their_mean_size": 13.2}, "PBEsol against r²SCAN+rVV10": {"on_each_member's_sign": {"agree": 3, "disagree": 0, "too_close_to_tell": 1}, "on_each_pair's_order": {"agree": 6, "disagree": 0}, "mean_difference": -13.7, "mean_absolute_difference_as_percent_of_the_mean_size": 10.0, "mean_absolute_difference_in_changes_between_members_as_percent_of_their_mean_size": 11.0}, "LDA against r²SCAN+rVV10": {"on_each_member's_sign": {"agree": 3, "disagree": 0, "too_close_to_tell": 1}, "on_each_pair's_order": {"agree": 6, "disagree": 0}, "mean_difference": -133.0, "mean_absolute_difference_as_percent_of_the_mean_size": 78.5, "mean_absolute_difference_in_changes_between_members_as_percent_of_their_mean_size": 25.0}, "one-shot HSE06 against r²SCAN+rVV10": {"on_each_member's_sign": {"agree": 3, "disagree": 0, "too_close_to_tell": 1}, "on_each_pair's_order": {"agree": 6, "disagree": 0}, "mean_difference": 61.6, "mean_absolute_difference_as_percent_of_the_mean_size": 44.7, "mean_absolute_difference_in_changes_between_members_as_percent_of_their_mean_size": 29.5}, "HSE06 against r²SCAN+rVV10": {"on_each_member's_sign": {"agree": 3, "disagree": 0, "too_close_to_tell": 1}, "on_each_pair's_order": {"agree": 6, "disagree": 0}, "mean_difference": 59.9, "mean_absolute_difference_as_percent_of_the_mean_size": 44.1, "mean_absolute_difference_in_changes_between_members_as_percent_of_their_mean_size": 29.1}}}, {"quantity": "the film's gap, in eV", "methods_and_checks": ["Single points, in VASP unless another code is named, on r²SCAN+rVV10 structures that the learned potential PET-MAD searched, at 0 K with static nuclei. One-shot HSE06 is HSE06's energy and levels on r²SCAN+rVV10's orbitals, without self-consistency. The crystals' ionisation energies in HSE06, one-shot or self-consistent, against 9 from photoemission on oxides and GaN: 7% off on average (our mark is 10%), and 3 are too large in size; the changes between them are 71% off (mark 50%), and 24 of 27 go the right way. This missed our marks. A search with twice the effort, from another seed, found a lower form, by over 0.02 J/m², in 3 of 34 films with an ending or moved ions that keep their phase. The largest gain was 0.09 J/m², or 8% of their mean surface energy. The records give the forms so found, but a film with no such start may have missed as much. With hydrogen on the faces, the levels depend on which of several nearly tied arrangements is lowest. In 33 of our first 94 watered films with several forms, those within 0.1 eV of each other differed by over 0.5 eV in the vacuum's step, and by up to 1.9 eV, or 30% of an ionisation energy. One-shot gaps are wider than self-consistent ones by 10% in TiO2, 32% in CeO2, and within 5% of them in our other compounds that had both."], "members": [{"member": "n = 1", "note": "The bare film that its change counts from is only metastable, 0.37 J/m² over one that has left the phase, in r²SCAN+rVV10.", "r²SCAN+rVV10": 4.76, "one-shot HSE06": 6.04, "HSE06": 5.92}, {"member": "n = 2", "note": "The bare film that its change counts from is only metastable, 0.37 J/m² over one that has left the phase, in r²SCAN+rVV10.", "r²SCAN+rVV10": 4.93, "one-shot HSE06": 6.29, "HSE06": 6.14}, {"member": "n = 3", "note": "The bare film that its change counts from is only metastable, 0.37 J/m² over one that has left the phase, in r²SCAN+rVV10. Some of its molecules are on no cation, and its levels depend on how those are turned, so they aren't compared."}, {"member": "n = 4", "note": "The bare film that its change counts from is only metastable, 0.37 J/m² over one that has left the phase, in r²SCAN+rVV10. Some of its molecules are on no cation, and its levels depend on how those are turned, so they aren't compared."}], "agreement": {"margin": 0.05, "all methods": {"on_each_member's_sign": {"agree": 2, "disagree": 0}, "on_each_pair's_order": {"agree": 1, "disagree": 0}}, "one-shot HSE06 against r²SCAN+rVV10": {"on_each_member's_sign": {"agree": 2, "disagree": 0}, "on_each_pair's_order": {"agree": 1, "disagree": 0}, "mean_difference": 1.32, "mean_absolute_difference_as_percent_of_the_mean_size": 27.2, "mean_absolute_difference_in_changes_between_members_as_percent_of_their_mean_size": 47.1}, "HSE06 against r²SCAN+rVV10": {"on_each_member's_sign": {"agree": 2, "disagree": 0}, "on_each_pair's_order": {"agree": 1, "disagree": 0}, "mean_difference": 1.19, "mean_absolute_difference_as_percent_of_the_mean_size": 24.5, "mean_absolute_difference_in_changes_between_members_as_percent_of_their_mean_size": 29.4}}}, {"quantity": "the crystal's ionisation energy through the film's faces, as their mean, in eV", "methods_and_checks": ["Single points, in VASP unless another code is named, on r²SCAN+rVV10 structures that the learned potential PET-MAD searched, at 0 K with static nuclei. One-shot HSE06 is HSE06's energy and levels on r²SCAN+rVV10's orbitals, without self-consistency. The crystals' ionisation energies in HSE06, one-shot or self-consistent, against 9 from photoemission on oxides and GaN: 7% off on average (our mark is 10%), and 3 are too large in size; the changes between them are 71% off (mark 50%), and 24 of 27 go the right way. This missed our marks. A search with twice the effort, from another seed, found a lower form, by over 0.02 J/m², in 3 of 34 films with an ending or moved ions that keep their phase. The largest gain was 0.09 J/m², or 8% of their mean surface energy. The records give the forms so found, but a film with no such start may have missed as much. With hydrogen on the faces, the levels depend on which of several nearly tied arrangements is lowest. In 33 of our first 94 watered films with several forms, those within 0.1 eV of each other differed by over 0.5 eV in the vacuum's step, and by up to 1.9 eV, or 30% of an ionisation energy. One-shot gaps are wider than self-consistent ones by 10% in TiO2, 32% in CeO2, and within 5% of them in our other compounds that had both."], "members": [{"member": "n = 1", "note": "The bare film that its change counts from is only metastable, 0.37 J/m² over one that has left the phase, in r²SCAN+rVV10.", "r²SCAN+rVV10": 7.07, "one-shot HSE06": 7.84, "HSE06": 7.87}, {"member": "n = 2", "note": "The bare film that its change counts from is only metastable, 0.37 J/m² over one that has left the phase, in r²SCAN+rVV10.", "r²SCAN+rVV10": 7.38, "one-shot HSE06": 8.14, "HSE06": 8.17}, {"member": "n = 3", "note": "The bare film that its change counts from is only metastable, 0.37 J/m² over one that has left the phase, in r²SCAN+rVV10. Some of its molecules are on no cation, and its levels depend on how those are turned, so they aren't compared."}, {"member": "n = 4", "note": "The bare film that its change counts from is only metastable, 0.37 J/m² over one that has left the phase, in r²SCAN+rVV10. Some of its molecules are on no cation, and its levels depend on how those are turned, so they aren't compared."}], "agreement": {"margin": 0.05, "all methods": {"on_each_member's_sign": {"agree": 2, "disagree": 0}, "on_each_pair's_order": {"agree": 1, "disagree": 0}}, "one-shot HSE06 against r²SCAN+rVV10": {"on_each_member's_sign": {"agree": 2, "disagree": 0}, "on_each_pair's_order": {"agree": 1, "disagree": 0}, "mean_difference": 0.765, "mean_absolute_difference_as_percent_of_the_mean_size": 10.6, "mean_absolute_difference_in_changes_between_members_as_percent_of_their_mean_size": 3.2}, "HSE06 against r²SCAN+rVV10": {"on_each_member's_sign": {"agree": 2, "disagree": 0}, "on_each_pair's_order": {"agree": 1, "disagree": 0}, "mean_difference": 0.795, "mean_absolute_difference_as_percent_of_the_mean_size": 11.0, "mean_absolute_difference_in_changes_between_members_as_percent_of_their_mean_size": 3.2}}}, {"quantity": "the energy of the change from the bare film, against free H2O at 0 K, in eV for each (H2O taken up)", "methods_and_checks": ["Single points, in VASP unless another code is named, on r²SCAN+rVV10 structures that the learned potential PET-MAD searched, at 0 K with static nuclei. One-shot HSE06 is HSE06's energy and levels on r²SCAN+rVV10's orbitals, without self-consistency. r²SCAN+rVV10's adsorption energies of water, with no vibrations, against 10 heats measured on oxides' powders: 39% off on average (our mark is 25%), and 10 are too large in size; the changes between them are 59% off (mark 50%), and 26 of 33 go the right way. This missed our marks. r²SCAN+rVV10's adsorption energies of water and ammonia, with no vibrations, against 6 from thermal desorption off single faces of TiO2 and MgO: 24% off on average (our mark is 25%), and 5 are too large in size; the changes between them are 40% off (mark 50%), and 6 of 6 go the right way. This met our marks. r²SCAN+rVV10's surface energies with water, against 7 measured on powders: 62% off on average (our mark is 25%), and 0 are too large in size; the changes between them are 92% off (mark 50%), and 13 of 17 go the right way. This missed our marks. A search with twice the effort, from another seed, found a lower form, by over 0.02 J/m², in 3 of 34 films with an ending or moved ions that keep their phase. The largest gain was 0.09 J/m², or 8% of their mean surface energy. The records give the forms so found, but a film with no such start may have missed as much."], "members": [{"member": "n = 1", "note": "The bare film that its change counts from is only metastable, 0.37 J/m² over one that has left the phase, in r²SCAN+rVV10.", "r²SCAN+rVV10": -2.132, "r²SCAN": -1.989, "PBEsol": -1.914, "LDA": -2.315, "one-shot HSE06": -1.824, "HSE06": -1.826}, {"member": "n = 2", "note": "The bare film that its change counts from is only metastable, 0.37 J/m² over one that has left the phase, in r²SCAN+rVV10.", "r²SCAN+rVV10": -2.016, "r²SCAN": -1.847, "PBEsol": -1.726, "LDA": -2.149, "one-shot HSE06": -1.631, "HSE06": -1.631}, {"member": "n = 3", "note": "The bare film that its change counts from is only metastable, 0.37 J/m² over one that has left the phase, in r²SCAN+rVV10. Some of its molecules are on no cation, and its levels depend on how those are turned, so they aren't compared.", "r²SCAN+rVV10": -1.57, "r²SCAN": -1.417, "PBEsol": -1.365, "LDA": -1.749, "one-shot HSE06": -1.225, "HSE06": -1.227}, {"member": "n = 4", "note": "The bare film that its change counts from is only metastable, 0.37 J/m² over one that has left the phase, in r²SCAN+rVV10. Some of its molecules are on no cation, and its levels depend on how those are turned, so they aren't compared.", "r²SCAN+rVV10": -1.383, "r²SCAN": -1.238, "PBEsol": -1.236, "LDA": -1.633, "one-shot HSE06": -1.061, "HSE06": -1.064}], "agreement": {"margin": 0.03, "all methods": {"on_each_member's_sign": {"agree": 4, "disagree": 0}, "on_each_pair's_order": {"agree": 6, "disagree": 0}}, "r²SCAN against r²SCAN+rVV10": {"on_each_member's_sign": {"agree": 4, "disagree": 0}, "on_each_pair's_order": {"agree": 6, "disagree": 0}, "mean_difference": 0.153, "mean_absolute_difference_as_percent_of_the_mean_size": 8.6, "mean_absolute_difference_in_changes_between_members_as_percent_of_their_mean_size": 3.2}, "PBEsol against r²SCAN+rVV10": {"on_each_member's_sign": {"agree": 4, "disagree": 0}, "on_each_pair's_order": {"agree": 6, "disagree": 0}, "mean_difference": 0.215, "mean_absolute_difference_as_percent_of_the_mean_size": 12.1, "mean_absolute_difference_in_changes_between_members_as_percent_of_their_mean_size": 16.4}, "LDA against r²SCAN+rVV10": {"on_each_member's_sign": {"agree": 4, "disagree": 0}, "on_each_pair's_order": {"agree": 6, "disagree": 0}, "mean_difference": -0.186, "mean_absolute_difference_as_percent_of_the_mean_size": 10.5, "mean_absolute_difference_in_changes_between_members_as_percent_of_their_mean_size": 13.2}, "one-shot HSE06 against r²SCAN+rVV10": {"on_each_member's_sign": {"agree": 4, "disagree": 0}, "on_each_pair's_order": {"agree": 6, "disagree": 0}, "mean_difference": 0.34, "mean_absolute_difference_as_percent_of_the_mean_size": 19.2, "mean_absolute_difference_in_changes_between_members_as_percent_of_their_mean_size": 9.4}, "HSE06 against r²SCAN+rVV10": {"on_each_member's_sign": {"agree": 4, "disagree": 0}, "on_each_pair's_order": {"agree": 6, "disagree": 0}, "mean_difference": 0.338, "mean_absolute_difference_as_percent_of_the_mean_size": 19.1, "mean_absolute_difference_in_changes_between_members_as_percent_of_their_mean_size": 9.7}}}, {"quantity": "the mean surface stress, in N/m", "methods_and_checks": ["Single points, in VASP unless another code is named, on r²SCAN+rVV10 structures that the learned potential PET-MAD searched, at 0 K with static nuclei. One-shot HSE06 is HSE06's energy and levels on r²SCAN+rVV10's orbitals, without self-consistency. It hasn't been checked against measurements. A search with twice the effort, from another seed, found a lower form, by over 0.02 J/m², in 3 of 34 films with an ending or moved ions that keep their phase. The largest gain was 0.09 J/m², or 8% of their mean surface energy. The records give the forms so found, but a film with no such start may have missed as much."], "members": [{"member": "n = 1", "note": "The bare film that its change counts from is only metastable, 0.37 J/m² over one that has left the phase, in r²SCAN+rVV10.", "r²SCAN+rVV10": -1.3}, {"member": "n = 2", "note": "The bare film that its change counts from is only metastable, 0.37 J/m² over one that has left the phase, in r²SCAN+rVV10.", "r²SCAN+rVV10": -1.75}, {"member": "n = 3", "note": "The bare film that its change counts from is only metastable, 0.37 J/m² over one that has left the phase, in r²SCAN+rVV10. Some of its molecules are on no cation, and its levels depend on how those are turned, so they aren't compared.", "r²SCAN+rVV10": -1.58}, {"member": "n = 4", "note": "The bare film that its change counts from is only metastable, 0.37 J/m² over one that has left the phase, in r²SCAN+rVV10. Some of its molecules are on no cation, and its levels depend on how those are turned, so they aren't compared.", "r²SCAN+rVV10": -2.63}]}]}